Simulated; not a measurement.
{"material": "amorphous In₈₇Ge₁₃ oxide", "family": "amorphous oxide semiconductors", "design": {"base": "In", "second": "Ge", "second_percent": 13, "third": null, "third_percent": 0, "fourth": null, "fourth_percent": 0}, "nominal_atomic_percent": {"Ge": 5.07, "In": 33.92, "O": 61.01}, "method": "One cell of this glass, which learned potentials quenched from the melt and DFT then relaxed. One cell's values scatter about the glass's. Springs kept the hot anions from pairing. So fast a quench leaves more disorder than a real glass has, and the composition may really crystallise or unmix. VASP then calculated the cells in r²SCAN+rVV10 at one k-point, without spin. A cell counts as relaxed if no force is over 0.15 eV/Å. A learned potential proposes how the ions follow a strain or a field, and directions in which it slides are pinned. That can leave one cell's modulus a fifth too high. The moduli are Voigt's averages, an upper bound. Neighbours are counted within 1.32 times the cation's usual distance to its three nearest anions, and their means are over the cations. The mean bond length averages each kind of bond's median. The formation energy is from the elements' crystals and molecules, whose runs had their own cutoff and k-meshes, with no correction. The electrons' responses are plain r²SCAN's. The spectrum is of independent electrons on a finer mesh, with the empty bands raised by HSE06's shift. Tauc's line is fitted where α is 30,000 to 200,000 per cm, and no gap is given where it ends well below the cells' lowest transitions. The index is at 633 nm, from ε∞ in a finite field, with that spectrum's dispersion.", "check_against_measurements": {"summary": "Against measurements on dense films and bulk glasses of oxides and oxynitrides, this method's mean error, and its root-mean-square error in a change, were: density 1% low and 5% (45 cases); Young's modulus 18% low and 21% (29 cases); index 1% high and 3% (34 cases); dielectric constant κ 3% low and 37% (76 cases); Tauc gap 13% low and 23% (31 cases, and 1 with no value). Over amorphous materials of all sorts, they were 1% high and 2% for 50 bond lengths, and 1% high and 13% for 53 coordination numbers. No formation energy or thermal conductivity was compared.", "properties": {"density": {"bar": "met", "least_change_taken_as_resolved": "12%"}, "Young's modulus": {"bar": "missed, with an error in a change of 21% (23% among films), against a bar of 11% and 64% for predicting no change", "least_change_taken_as_resolved": "26%"}, "refractive index": {"bar": "missed, with an error in a change of 4.1% among films, against a bar of 3.5% and 19% for predicting no change", "least_change_taken_as_resolved": "7%"}, "dielectric constant κ": {"bar": "missed, with an error in a change of 37% (45% among films), against a bar of 15% and 90% for predicting no change", "least_change_taken_as_resolved": "57%"}, "mean bond length": {"bar": "missed, with an error in a change of 2.7% among films, against a bar of 2% and 22% for predicting no change", "least_change_taken_as_resolved": "4%"}, "mean coordination number": {"bar": "missed, with an error in a change of 13% (15% among films), against a bar of 10% and 69% for predicting no change", "least_change_taken_as_resolved": "17%"}}}, "atoms_in_the_cell": {"Ge": 5, "In": 34, "O": 61}, "density_g_per_cm3": 6.543, "youngs_modulus_gpa": 93.992, "mean_coordination": 5.41, "mean_bond_length_angstrom": 2.123, "formation_energy_ev_per_atom": -1.769, "bulk_modulus_gpa": 103.989, "shear_modulus_gpa": 34.828, "failures": [], "structure_from_the_learned_potential": {"cubic_cell_side_angstrom": 11.026, "positions_angstrom": {"Ge": [[2.572, 6.815, 10.088], [5.604, 6.402, 10.536], [9.942, 2.989, 1.135], [5.049, 0.304, 8.325], [4.376, 9.639, 2.676]], "In": [[1.84, 0.727, 1.635], [2.92, 8.685, 7.171], [6.836, 0.632, 3.079], [3.247, 6.433, 4.62], [7.523, 9.162, 8.772], [0.712, 9.187, 4.945], [5.377, 0.452, 0.22], [9.242, 5.275, 9.384], [3.317, 0.671, 5.104], [0.69, 1.327, 6.794], [9.402, 5.183, 3.464], [9.231, 3.966, 6.507], [8.918, 8.694, 3.392], [1.185, 5.14, 1.68], [5.711, 9.03, 5.414], [3.672, 3.695, 10.766], [10.752, 1.9, 3.93], [1.782, 0.265, 9.651], [8.742, 7.215, 0.922], [0.896, 3.368, 9.548], [8.983, 1.072, 8.876], [0.953, 5.89, 6.878], [6.792, 3.292, 0.921], [5.933, 6.382, 7.465], [1.187, 8.296, 1.777], [8.81, 10.813, 5.56], [10.91, 8.629, 9.334], [3.629, 3.388, 6.922], [5.831, 6.47, 2.505], [6.414, 3.454, 8.676], [9.045, 7.153, 6.483], [3.853, 2.758, 2.968], [6.109, 3.781, 4.799], [9.594, 10.94, 0.697]], "O": [[2.681, 1.424, 6.94], [8.256, 10.724, 7.459], [2.512, 4.878, 5.925], [10.821, 2.856, 5.758], [1.387, 9.773, 8.295], [10.197, 5.713, 5.436], [4.916, 5.29, 3.91], [8.086, 4.168, 4.781], [10.97, 9.331, 3.037], [6.447, 10.904, 9.39], [7.963, 6.793, 3.102], [4.901, 10.747, 4.044], [2.595, 9.842, 5.432], [2.079, 5.248, 10.684], [9.656, 8.778, 5.336], [1.93, 1.488, 3.633], [7.176, 8.126, 6.761], [8.234, 2.694, 7.852], [5.425, 2.538, 10.495], [10.705, 4.195, 0.055], [8.695, 9.259, 1.443], [5.336, 5.031, 0.856], [10.683, 7.388, 7.711], [0.105, 1.452, 8.73], [5.28, 1.9, 7.697], [7.613, 4.356, 10.208], [8.64, 1.207, 4.083], [7.33, 9.852, 4.278], [9.371, 1.855, 10.803], [8.555, 3.842, 1.839], [2.17, 6.678, 2.745], [1.909, 1.989, 10.857], [9.311, 10.054, 9.735], [1.701, 7.489, 5.688], [2.485, 6.948, 8.357], [5.64, 9.867, 1.538], [6.678, 7.164, 0.736], [3.934, 1.088, 1.66], [5.137, 5.244, 9.234], [10.61, 1.427, 1.89], [5.606, 4.381, 6.786], [10.47, 6.542, 1.956], [4.062, 7.31, 10.849], [9.309, 7.256, 9.997], [4.314, 2.565, 5.0], [10.899, 3.79, 2.74], [6.01, 2.698, 2.924], [8.098, 5.576, 7.558], [2.691, 9.726, 2.269], [6.305, 7.526, 9.218], [1.266, 7.821, 10.759], [2.82, 3.555, 8.809], [4.512, 7.444, 6.227], [10.922, 0.124, 5.355], [10.799, 4.528, 8.16], [7.266, 1.054, 1.113], [3.879, 0.069, 9.638], [2.797, 3.823, 1.678], [4.774, 10.081, 7.109], [4.786, 8.091, 3.525], [0.71, 10.435, 0.333]]}}, "structure_relaxed_by_dft": {"cubic_cell_side_angstrom": 10.999, "positions_angstrom": {"Ge": [[2.566, 6.793, 10.042], [5.585, 6.371, 10.511], [9.928, 2.99, 1.15], [5.037, 0.308, 8.299], [4.367, 9.608, 2.656]], "In": [[1.849, 0.746, 1.644], [2.916, 8.669, 7.138], [6.838, 0.677, 3.118], [3.227, 6.414, 4.588], [7.511, 9.128, 8.763], [0.721, 9.149, 4.897], [5.379, 0.438, 0.221], [9.218, 5.271, 9.367], [3.325, 0.666, 5.083], [0.704, 1.249, 6.809], [9.368, 5.18, 3.459], [9.222, 3.943, 6.506], [8.888, 8.656, 3.383], [1.17, 5.155, 1.658], [5.707, 9.005, 5.391], [3.661, 3.668, 10.745], [10.763, 1.925, 3.945], [1.778, 0.254, 9.645], [8.708, 7.203, 0.896], [0.887, 3.352, 9.515], [8.946, 1.057, 8.875], [0.951, 5.867, 6.848], [6.783, 3.283, 0.921], [5.905, 6.375, 7.442], [1.18, 8.323, 1.73], [8.816, 10.778, 5.546], [10.872, 8.627, 9.289], [3.617, 3.372, 6.9], [5.813, 6.444, 2.506], [6.398, 3.464, 8.659], [9.018, 7.129, 6.46], [3.852, 2.8, 2.973], [6.102, 3.777, 4.805], [9.543, 10.925, 0.732]], "O": [[2.697, 1.392, 6.937], [8.279, 10.671, 7.447], [2.494, 4.84, 5.882], [10.815, 2.818, 5.803], [1.375, 9.773, 8.24], [10.18, 5.689, 5.421], [4.872, 5.243, 3.883], [8.075, 4.152, 4.783], [10.922, 9.316, 3.006], [6.453, 10.893, 9.358], [7.909, 6.769, 3.141], [4.916, 10.722, 4.015], [2.608, 9.807, 5.393], [2.057, 5.229, 10.637], [9.646, 8.744, 5.318], [1.943, 1.517, 3.636], [7.156, 8.103, 6.738], [8.218, 2.694, 7.868], [5.429, 2.517, 10.463], [10.679, 4.196, 0.051], [8.644, 9.231, 1.437], [5.308, 4.999, 0.863], [10.66, 7.37, 7.681], [0.098, 1.432, 8.734], [5.285, 1.902, 7.661], [7.57, 4.399, 10.202], [8.637, 1.246, 4.11], [7.327, 9.841, 4.269], [9.328, 1.874, 10.792], [8.534, 3.847, 1.846], [2.149, 6.694, 2.719], [1.904, 1.983, 10.841], [9.286, 10.033, 9.744], [1.695, 7.462, 5.657], [2.492, 6.93, 8.309], [5.576, 9.77, 1.454], [6.66, 7.134, 0.74], [3.948, 1.117, 1.658], [5.088, 5.222, 9.206], [10.596, 1.421, 1.904], [5.585, 4.382, 6.771], [10.418, 6.541, 1.945], [4.043, 7.286, 10.834], [9.26, 7.266, 9.941], [4.331, 2.542, 4.997], [10.882, 3.797, 2.747], [6.012, 2.709, 2.921], [8.068, 5.554, 7.541], [2.662, 9.735, 2.312], [6.265, 7.518, 9.195], [1.256, 7.808, 10.699], [2.814, 3.529, 8.784], [4.499, 7.422, 6.195], [10.921, 0.107, 5.321], [10.772, 4.526, 8.143], [7.266, 1.019, 1.138], [3.87, 0.041, 9.613], [2.772, 3.83, 1.677], [4.772, 10.054, 7.08], [4.77, 8.06, 3.514], [0.71, 10.394, 0.349]]}}, "run_times": ["melt and quench on the learned potential PET-MAD-S 1.6, 5 runs (100 atoms): 2,485 to 4,336 s each on 16 vCPUs (AMD EPYC, Intel Xeon).", "r²SCAN+rVV10 relaxation in VASP, 6 runs (100 atoms): 895 to 1,961 s each on 16 vCPUs (AMD EPYC, Intel Xeon).", "r²SCAN response to a field in VASP, 4 runs (100 atoms): 1,873 to 3,901 s each on 16 vCPUs (AMD EPYC).", "r²SCAN+rVV10 force constants in VASP, 4 runs (100 atoms): 1,355 to 1,864 s each on 16 vCPUs (AMD EPYC, Intel Xeon).", "r²SCAN+rVV10 elastic constants in VASP, 6 runs (100 atoms): 1,944 to 3,882 s each on 16 vCPUs (AMD EPYC, Intel Xeon).", "HSE06 levels in VASP, 4 runs (100 atoms): 242 to 363 s each on 16 vCPUs (AMD EPYC, Intel Xeon).", "r²SCAN optical spectrum in VASP, 4 runs (100 atoms): 1,346 to 2,692 s each on 16 vCPUs (AMD EPYC, Intel Xeon).", "melt and quench on the learned potential PET-MAD-S 1.6 (with VASP's single points, to correct its pressure) (100 atoms): 4,485 s on 16 vCPUs (Intel Xeon)."]}